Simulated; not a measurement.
{"material": "RhGa on CdSe(000-1)", "family": "metallic compounds on III–V and II–VI semiconductors", "design": {"semiconductor": "CdSe", "face": "(000-1)", "contact": "RhGa"}, "name": "RhGa on CdSe(000-1)", "semiconductor": "CdSe", "semiconductor_face": "(000-1)", "contact": "RhGa", "contact_structure": "relaxed from COD 1540930", "contact_space_group": "Pm-3m", "spin": "none, so any magnetic order is left out", "terminating_element": null, "segregated_element": null, "method": "Periodic cells of alternating semiconductor and contact, each with two interfaces and its own orientation of the contact, which takes the strain. The learned potential PET-MAD chose each cell's endings and arrangement. Our DFT code then relaxed all but the semiconductor's middle in r²SCAN (PAW, 480 eV). A barrier joins r²SCAN's Fermi level to the bulk's HSE06 band edges through the electrostatic potential in that middle, with spin–orbit coupling in the valence edge. It is the named face's, and the interface energy is the mean of that face's and the opposite one's. The interface energy is against the bulk semiconductor and the strained contact, whose strain energy is the learned potential's, at the chemical potentials given, which are in the middle of any range that is left free, and against the pure element for any added atoms. That with no reservoir has each cell at the potentials that favour it least, of those that the two crystals allow. A relaxation has settled once its forces are under 0.12 eV/Å and the next step promises under 0.03 eV, or once they are under 0.35 eV/Å and two steps have gained under 0.03 eV.", "check_against_measurements": {"summary": "This method failed its comparison with measurements on such contacts. Against 47 published barriers of cleanly laid contacts on III–V crystals, nearly all pure metals and two on an antimony-covered face, it was 0.30 eV off (root mean square), and 0.19 eV too low on average. The difference between two contacts on one crystal was 0.22 eV off, which is worse than the 0.17 eV of predicting none, though the difference between two semiconductors under one metal did beat that. These compounds, the ordered alloys and interface energies are unchecked. So these values are this method's, and aren't known to be a real contact's.", "properties": {}}, "notes": ["with one cell, the barrier is that of the arrangement found, and another search could give a different one", "on this polar face the barrier is rough, as the potential's slope in the semiconductor's middle is followed in a straight line to the face", "every interface is clean and at 0 K; the search lets the outer 3 to 4 Å of each crystal mix, which for a reactive metal can take up most or all of the contact, as that may be only 11 Å thick", "the search is short and can miss the lowest arrangement, and the barriers have no image lowering or band bending", "the k-mesh is shifted to leave out the zone's centre, so states at a band's very edge aren't sampled; a negative barrier means that the Fermi level lies in the band, and its size is rough", "VASP supplied the band edges' small steps from the k-mesh to the true extrema, and the spin–orbit shift", "the search could add or remove outer atoms, so the element that meets the contact needn't be the one that usually ends this face", "the comparison with measurements above has no II–VI crystal; in a separate one, electron barriers on ZnS, ZnTe and CdTe were nearly 0.4 eV too low"], "electron_barrier_eV": 0.35, "hole_barrier_eV": 1.06, "hse06_band_gap_eV": 1.41, "interface_energy_J_per_m2": 0.9, "interface_energy_with_no_reservoir_J_per_m2": 0.9, "values_are": "means over the cells", "cells_without_a_result": 0, "barrier_standard_error_eV": 0.14, "barrier_standard_error_is": "from the 0.14 eV by which such a contact's cells usually scatter", "chemical_potentials_against_the_elements_eV": {"Cd": -0.76, "Se": -0.76, "Rh": -0.73, "Ga": -0.73}, "cells": [{"contact_face": "(111)", "contact_strains_percent": [2.3, 2.3], "area_angstrom2": 49.1, "formula": "Cd24Ga23Rh23Se24", "electron_barrier_eV": 0.35, "hole_barrier_eV": 1.06, "interface_energy_J_per_m2": 0.9, "rough_electron_barrier_at_the_opposite_face_eV": 0.09, "k_mesh": [4, 4, 1], "largest_force_eV_per_angstrom": 0.054, "relaxation_settled": true, "thickest_mixed_layer_angstrom": 0.0, "contact_atoms": 46, "contact_atoms_over_3.6_angstrom_from_the_semiconductors": 29, "structure_from_the_learned_potential": {"lattice_angstrom": [[6.519, 3.764, 0.0], [-6.519, 3.764, 0.0], [-3.888, 0.216, 41.583]], "species": ["Ga", "Ga", "Ga", "Rh", "Rh", "Rh", "Ga", "Ga", "Ga", "Rh", "Rh", "Cd", "Cd", "Cd", "Se", "Se", "Se", "Cd", "Cd", "Cd", "Se", "Se", "Se", "Cd", "Cd", "Cd", "Se", "Se", "Se", "Cd", "Cd", "Cd", "Se", "Se", "Se", "Cd", "Cd", "Cd", "Se", "Se", "Se", "Cd", "Cd", "Cd", "Se", "Se", "Se", "Cd", "Cd", "Cd", "Se", "Se", "Se", "Cd", "Cd", "Se", "Se", "Se", "Cd", "Ga", "Ga", "Rh", "Rh", "Rh", "Ga", "Ga", "Ga", "Rh", "Rh", "Rh", "Ga", "Ga", "Ga", "Rh", "Rh", "Rh", "Ga", "Ga", "Ga", "Rh", "Rh", "Rh", "Ga", "Ga", "Ga", "Rh", "Rh", "Rh", "Ga", "Ga", "Ga", "Rh", "Rh", "Rh"], "cartesian_positions_angstrom": [[0.029, 0.03, -16.944], [2.201, 3.795, -16.956], [-2.146, 3.793, -16.7], [-0.057, 4.999, -16.082], [-4.237, 4.999, -16.081], [-2.146, 1.378, -16.08], [-4.381, 2.502, -15.166], [4.371, 2.606, -15.163], [0.081, 2.501, -15.161], [0.025, 0.023, -14.55], [2.192, 3.787, -14.558], [-4.336, 5.06, -13.04], [-2.147, 1.277, -13.051], [0.043, 5.058, -13.036], [-2.149, 3.796, -12.107], [2.205, 3.8, -11.87], [0.024, 0.036, -11.867], [-2.172, 3.771, -9.474], [6.516, 3.769, -9.173], [2.172, 3.768, -9.176], [2.211, 1.237, -8.428], [-2.176, 1.309, -8.428], [-0.04, 5.002, -8.427], [2.173, 1.255, -5.757], [-2.173, 1.255, -5.757], [0.0, 5.018, -5.757], [-2.173, 3.764, -4.877], [0.0, 0.0, -4.877], [2.173, 3.764, -4.877], [-2.173, 3.764, -2.212], [0.0, 0.0, -2.212], [2.173, 3.764, -2.212], [2.173, 1.255, -1.332], [-2.173, 1.255, -1.332], [0.0, 5.018, -1.332], [2.173, 1.255, 1.332], [-2.173, 1.255, 1.332], [0.0, 5.018, 1.332], [-2.173, 3.764, 2.212], [0.0, 0.0, 2.212], [2.173, 3.764, 2.212], [-2.173, 3.764, 4.877], [0.0, 0.0, 4.877], [2.173, 3.764, 4.877], [2.173, 1.255, 5.757], [-2.173, 1.255, 5.757], [0.0, 5.018, 5.757], [2.369, 1.154, 8.413], [-2.153, 1.459, 8.417], [-0.147, 4.923, 8.402], [6.532, 3.768, 9.124], [2.191, 3.757, 9.125], [-2.142, 3.773, 9.622], [6.263, 3.594, 11.654], [1.914, 3.589, 11.655], [-4.448, 4.899, 12.837], [4.214, 4.95, 12.838], [0.043, 5.021, 12.912], [-2.02, 3.818, 14.034], [-6.007, 4.032, 14.634], [2.694, 4.012, 14.632], [0.694, 5.377, 15.361], [2.568, 1.654, 15.421], [-1.596, 1.332, 15.42], [-1.66, 6.402, 16.061], [0.4, 2.825, 16.062], [-3.775, 2.799, 16.141], [-1.68, 4.01, 17.0], [-6.011, 4.002, 17.152], [2.663, 4.032, 17.148], [0.483, 5.262, 17.871], [-3.852, 5.276, 17.896], [-1.674, 1.5, 17.895], [-3.848, 2.765, 18.773], [-1.679, 6.511, 18.757], [0.48, 2.761, 18.758], [2.663, 4.013, 19.615], [-1.682, 4.013, 19.544], [-6.029, 4.012, 19.626], [-3.849, 5.27, 20.45], [-1.694, 1.508, 20.449], [0.484, 5.253, 20.445], [-3.866, 2.762, 21.288], [-1.676, 6.524, 21.278], [0.487, 2.75, 21.279], [2.659, 4.01, 22.136], [-1.688, 4.011, 22.116], [-6.034, 4.012, 22.123], [-3.857, 5.266, 23.01], [-1.688, 1.504, 23.01], [0.486, 5.264, 23.008], [-3.886, 2.77, 23.787], [-1.66, 6.534, 23.782], [0.484, 2.729, 23.784]]}, "structure_relaxed_in_r2scan": {"lattice_angstrom": [[6.519, 3.764, 0.0], [-6.519, 3.764, 0.0], [-3.885, 0.244, 41.563]], "species": ["Ga", "Ga", "Ga", "Rh", "Rh", "Rh", "Ga", "Ga", "Ga", "Rh", "Rh", "Cd", "Cd", "Cd", "Se", "Se", "Se", "Cd", "Cd", "Cd", "Se", "Se", "Se", "Cd", "Cd", "Cd", "Se", "Se", "Se", "Cd", "Cd", "Cd", "Se", "Se", "Se", "Cd", "Cd", "Cd", "Se", "Se", "Se", "Cd", "Cd", "Cd", "Se", "Se", "Se", "Cd", "Cd", "Cd", "Se", "Se", "Se", "Cd", "Cd", "Se", "Se", "Se", "Cd", "Ga", "Ga", "Rh", "Rh", "Rh", "Ga", "Ga", "Ga", "Rh", "Rh", "Rh", "Ga", "Ga", "Ga", "Rh", "Rh", "Rh", "Ga", "Ga", "Ga", "Rh", "Rh", "Rh", "Ga", "Ga", "Ga", "Rh", "Rh", "Rh", "Ga", "Ga", "Ga", "Rh", "Rh", "Rh"], "cartesian_positions_angstrom": [[0.022, 0.032, -16.909], [2.198, 3.797, -16.924], [-2.149, 3.782, -16.692], [-0.07, 5.0, -16.07], [-4.229, 4.995, -16.071], [-2.151, 1.386, -16.056], [-4.385, 2.48, -15.141], [4.371, 2.604, -15.141], [0.083, 2.482, -15.137], [0.04, -0.005, -14.523], [2.179, 3.754, -14.533], [-4.325, 5.055, -13.072], [-2.147, 1.287, -13.108], [0.029, 5.054, -13.073], [-2.149, 3.795, -12.091], [2.208, 3.818, -11.875], [0.02, 0.052, -11.869], [-2.171, 3.776, -9.458], [6.518, 3.776, -9.196], [2.175, 3.774, -9.2], [2.21, 1.247, -8.419], [-2.173, 1.309, -8.417], [-0.032, 5.01, -8.419], [2.173, 1.255, -5.757], [-2.173, 1.255, -5.757], [0.0, 5.018, -5.757], [-2.173, 3.764, -4.877], [0.0, 0.0, -4.877], [2.173, 3.764, -4.877], [-2.173, 3.764, -2.212], [0.0, 0.0, -2.212], [2.173, 3.764, -2.212], [2.173, 1.255, -1.332], [-2.173, 1.255, -1.332], [0.0, 5.018, -1.332], [2.173, 1.255, 1.332], [-2.173, 1.255, 1.332], [0.0, 5.018, 1.332], [-2.173, 3.764, 2.212], [0.0, 0.0, 2.212], [2.173, 3.764, 2.212], [-2.173, 3.764, 4.877], [0.0, 0.0, 4.877], [2.173, 3.764, 4.877], [2.173, 1.255, 5.757], [-2.173, 1.255, 5.757], [0.0, 5.018, 5.757], [2.354, 1.158, 8.418], [-2.155, 1.438, 8.424], [-0.139, 4.925, 8.408], [6.529, 3.76, 9.14], [2.186, 3.748, 9.142], [-2.148, 3.766, 9.597], [6.227, 3.579, 11.686], [1.919, 3.527, 11.688], [-4.435, 4.828, 12.814], [4.182, 4.964, 12.814], [0.045, 4.99, 12.896], [-1.989, 3.835, 14.113], [-5.967, 4.044, 14.662], [2.713, 4.049, 14.66], [0.7, 5.405, 15.358], [2.572, 1.702, 15.424], [-1.569, 1.332, 15.409], [-1.657, 6.414, 16.077], [0.411, 2.821, 16.09], [-3.781, 2.799, 16.171], [-1.678, 4.008, 16.994], [-6.017, 3.997, 17.165], [2.643, 4.044, 17.162], [0.477, 5.262, 17.866], [-3.858, 5.276, 17.885], [-1.681, 1.493, 17.884], [-3.844, 2.764, 18.769], [-1.683, 6.503, 18.736], [0.472, 2.761, 18.746], [2.657, 4.012, 19.628], [-1.686, 4.013, 19.548], [-6.032, 4.011, 19.633], [-3.855, 5.273, 20.436], [-1.693, 1.498, 20.436], [0.485, 5.256, 20.441], [-3.866, 2.766, 21.296], [-1.681, 6.528, 21.28], [0.481, 2.758, 21.284], [2.66, 4.018, 22.136], [-1.692, 4.016, 22.106], [-6.036, 4.021, 22.113], [-3.86, 5.282, 23.008], [-1.691, 1.52, 23.008], [0.484, 5.277, 23.014], [-3.88, 2.783, 23.792], [-1.669, 6.541, 23.784], [0.48, 2.744, 23.784]]}}], "notes_on_the_results": {"notes": ["the calculated gap is 0.2 to 0.4 eV narrower than the measured one"]}, "run_times": ["structure search with the learned potential PET-MAD, 2 runs (94 to 179 atoms): 299 to 1,046 s each on 16 vCPUs (AMD EPYC, Intel Xeon).", "r²SCAN relaxation in our DFT code (94 atoms): 104 s on 16 vCPUs (AMD EPYC).", "r²SCAN single point in our DFT code (94 atoms): 284 s on 16 vCPUs (AMD EPYC)."]}